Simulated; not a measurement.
{"formula": "Ag2BeSnS4", "space_group": "I-4", "property": "phonon spectrum", "method": {"name": "harmonic phonons by finite displacements in r²SCAN", "program": "The DFT code for the forces and phonopy 4.13 for the interpolation, with our own scripts for the force constants and sums", "known_error": "In our tests of r²SCAN on insulators without moments, the highest optical frequency at Γ, without any longitudinal shift, was typically 1.3% from the measured one (91 crystals) and the entropy at 298 K 1.2% (62), with nine in ten within about 6 and 4%, but one soft polar mode was 30% too low."}, "notes": ["The force constants are from frozen waves at 4 distinct wavevectors, on a superlattice that is at least 11 Å across.", "The LO–TO splitting is from Born charges and ε∞ found by perturbation theory with r²SCAN.", "The optical frequencies at Γ are without the shift of the longitudinal modes.", "The sums over the modes are given whether or not the crystal survives to each temperature, and leave out anharmonicity and thermal expansion.", "An instability between the calculated wavevectors could be missed, as could a weak one to a uniform strain.", "The Debye temperature is that of a Debye spectrum with the same mean frequency, and can lie far from the usual one, which rests on the sound waves.", "The dispersion's lines are in the reciprocal axes of the conventional cell, and run from Γ up to the wave that doubles the primitive cell. A point with * is interpolated, which is least sure for the lowest branches, and can make a real mode imaginary. At ζ = 0 the longitudinal modes have their shift for that direction.", "Wavevectors q are in the reciprocal axes of the conventional cell.", "The values leave out spin–orbit coupling.", "The remaining notes are on the crystal's structure and ground state.", "r²SCAN puts Cu's and Ag's filled d levels too high, so such a compound's gap is typically 0.6 to 1.1 eV too narrow, and can close."], "values": {"has_imaginary_modes": false, "highest_frequency_cm-1": 532, "optical_frequencies_at_gamma_cm-1": [36, 36, 56, 66, 97, 97, 186, 186, 196, 224, 224, 241, 258, 282, 341, 344, 344, 347, 471, 505, 505], "highest_longitudinal_frequency_at_gamma_cm-1": 532, "frequencies_at_zone_boundary_cm-1": {"q = (1/2, 0, 1/2)": [34, 42, 50, 56, 62, 72, 85, 98, 110, 173, 190, 200, 218, 226, 236, 255, 282, 327, 345, 351, 363, 471, 515, 525], "q = (0, 0, 1)": [36, 36, 50, 53, 55, 55, 93, 93, 112, 195, 195, 210, 217, 217, 225, 232, 295, 322, 342, 342, 372, 499, 517, 517], "q = (1/2, 1/2, 0)": [39, 42, 45, 47, 50, 57, 89, 94, 113, 184, 198, 201, 210, 217, 233, 259, 284, 330, 339, 353, 360, 481, 509, 526]}, "dispersion_cm-1": {"(ζ, 0, 0)": {"ζ = 0": [0, 0, 0, 36, 36, 56, 66, 97, 98, 186, 196, 198, 224, 226, 241, 258, 282, 341, 344, 347, 355, 471, 505, 532], "ζ = 1/4*": [26, 33, 39, 45, 54, 63, 73, 94, 98, 178, 195, 200, 220, 224, 240, 260, 281, 335, 346, 348, 358, 469, 509, 529], "ζ = 1/2*": [38, 45, 47, 53, 64, 72, 86, 98, 105, 172, 186, 203, 221, 226, 234, 256, 283, 326, 345, 352, 362, 472, 515, 525], "ζ = 3/4*": [39, 45, 50, 53, 57, 61, 90, 97, 112, 181, 190, 208, 218, 221, 231, 242, 291, 321, 343, 348, 368, 487, 517, 520], "ζ = 1": [36, 36, 50, 53, 55, 55, 93, 93, 112, 195, 195, 210, 217, 217, 225, 232, 295, 322, 342, 342, 372, 499, 517, 517]}, "(ζ, ζ, 0)": {"ζ = 0": [0, 0, 0, 36, 36, 56, 66, 97, 98, 186, 196, 198, 224, 226, 241, 258, 282, 341, 344, 347, 355, 471, 505, 532], "ζ = 1/8*": [21, 22, 38, 40, 44, 59, 69, 94, 98, 187, 189, 200, 221, 226, 240, 261, 281, 337, 345, 348, 357, 470, 507, 530], "ζ = 1/4*": [33, 36, 41, 44, 63, 69, 83, 90, 101, 181, 191, 199, 214, 227, 237, 263, 280, 333, 344, 350, 359, 471, 511, 526], "ζ = 3/8*": [39, 41, 43, 45, 58, 63, 89, 93, 109, 182, 194, 203, 206, 224, 233, 261, 282, 331, 341, 352, 360, 477, 511, 525], "ζ = 1/2": [39, 42, 45, 47, 50, 57, 89, 94, 113, 184, 198, 201, 210, 217, 233, 259, 284, 330, 339, 353, 360, 481, 509, 526]}, "(0, 0, ζ)": {"ζ = 0": [0, 0, 0, 36, 36, 57, 66, 97, 97, 186, 186, 217, 224, 224, 241, 258, 282, 341, 344, 344, 354, 501, 505, 505], "ζ = 1/4*": [15, 15, 32, 38, 38, 57, 68, 96, 96, 187, 187, 215, 224, 224, 239, 255, 284, 336, 343, 343, 359, 500, 506, 506], "ζ = 1/2*": [27, 27, 44, 44, 48, 56, 83, 95, 95, 190, 190, 212, 221, 221, 233, 247, 289, 329, 343, 343, 366, 500, 511, 511], "ζ = 3/4*": [34, 34, 50, 51, 51, 54, 94, 94, 103, 193, 193, 210, 218, 218, 228, 237, 293, 324, 342, 342, 371, 499, 516, 516], "ζ = 1": [36, 36, 50, 53, 55, 55, 93, 93, 112, 195, 195, 210, 217, 217, 225, 232, 295, 322, 342, 342, 372, 499, 517, 517]}}, "density_of_states": {"bin_width_cm-1": 40, "percent_of_modes": [6, 20, 12, 0, 9, 17, 4, 4, 13, 3, 0, 3, 6, 4]}, "mean_frequency_cm-1": 219, "mean_frequency_by_element_cm-1": {"Ag": 69, "Be": 458, "Sn": 143, "S": 254}, "debye_temperature_of_the_mean_frequency_K": 421, "widest_gap_cm-1": 97, "branch_groups": [{"branches": 9, "range_cm-1": [0, 115], "kinetic_energy_percent": {"Ag": 61, "Sn": 25, "S": 14}}, {"branches": 7, "range_cm-1": [172, 263], "kinetic_energy_percent": {"S": 85}}, {"branches": 1, "range_cm-1": [280, 295], "kinetic_energy_percent": {"S": 94}}, {"branches": 4, "range_cm-1": [321, 372], "kinetic_energy_percent": {"S": 86, "Sn": 13}}, {"branches": 3, "range_cm-1": [469, 532], "kinetic_energy_percent": {"Be": 85, "S": 15}}], "zero_point_energy_meV_per_atom": 40.8, "vibrational_free_energy_meV_per_atom": {"50 K": 40, "100 K": 35, "200 K": 15, "298 K": -14, "600 K": -144, "1000 K": -376}, "vibrational_entropy_J_per_K_mol_atoms": {"50 K": 5.8, "100 K": 12.9, "200 K": 24.4, "298 K": 32.7, "600 K": 49.0, "1000 K": 61.5}, "isochoric_heat_capacity_J_per_K_mol_atoms": {"50 K": 7.7, "100 K": 13.3, "200 K": 19.6, "298 K": 22.1, "600 K": 24.1, "1000 K": 24.6}, "isochoric_specific_heat_at_298_K_J_per_g_K": 0.374, "mean_on_site_force_constant_N_per_m": {"Ag": 45, "Be": 119, "Sn": 221, "S": 140}, "rms_displacement_along_one_axis_at_298_K_Å": {"Ag": 0.165, "Be": 0.113, "Sn": 0.101, "S": 0.112}, "rms_displacement_along_one_axis_at_0_K_Å": {"Ag": 0.054, "Be": 0.071, "Sn": 0.039, "S": 0.053}, "rms_displacement_by_axis_at_298_K_Å": {"Ag": {"c": 0.175, "perpendicular to c": 0.16}, "Be": {"c": 0.114, "perpendicular to c": 0.112}, "Sn": {"c": 0.102, "perpendicular to c": 0.101}, "S": {"c": 0.12, "perpendicular to c": 0.108}}}, "structure": {"cell": {"a": 5.734, "c": 10.32}, "sites": [["Ag", "2a", 0, 0, 0], ["Ag", "2c", 0, 0.5, 0.25], ["Be", "2b", 0, 0, 0.5], ["Sn", "2d", 0, 0.5, 0.75], ["S", "8g", 0.2079, 0.2273, 0.6133]], "relaxed_in": "r²SCAN", "starting_structure": "a calculated one from the Alexandria database"}, "ground_state": {"method": "r²SCAN", "program": "dft", "energy_above_hull_meV_per_atom": 2, "magnetic_order": "none"}, "notes_on_the_results": {"notes": ["The zone's boundary is listed only where a wave doubles the cell. The softest mode there has 71% of its kinetic energy on Ag, 15% on S and 13% on Sn. Ag moves furthest."]}, "run_times": {"this_property": ["r²SCAN single point, 15 runs (8 atoms, 128 k-points): 15 to 25 s each on 4 vCPUs (AMD EPYC), summing to 5.2 min.", "r²SCAN single point, 44 runs (16 atoms, 64 k-points): 10 to 25 s each on 16 vCPUs, summing to 9.6 min.", "r²SCAN DFPT permittivity and Born charges with their ground state (8 atoms, 128 k-points, further k-points of its own for the field's response): 26 s on 16 vCPUs (AMD EPYC).", "phonopy, phonon spectrum and thermal properties from given force constants (8 atoms): 2 s on 4 vCPUs (AMD EPYC).", "phonopy, phonon density of states from given force constants (8 atoms): 2 s on 4 vCPUs (AMD EPYC).", "phonopy, phonon dispersion from given force constants (8 atoms): 2 s on 4 vCPUs (AMD EPYC).", "Together these used 3.0 vCPU-hours."]}}